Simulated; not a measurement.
{"formula": "CaZr4(PO4)6", "space_group": "R-3", "property": "surface energy and band edges", "of": {"face": "(1 0 -1 4)", "termination": "O, with ZrO2 at 0.22 Å beneath it as cut"}, "method": {"name": "r²SCAN on a slab", "program": "dft"}, "notes": ["The cut parts a slightly buckled plane of atoms, and a face that ends in the whole plane can have very different values.", "The cut breaks 7.1 Zr–O (2.05 to 2.16 Å) and 1.8 Ca–O (2.45 Å) bonds per nm², for the two new faces together.", "The slab is bare and stoichiometric. A learned potential (PET-OMat) chose its cut and starting positions, from which r²SCAN relaxed it.", "The remaining notes are on the crystal's structure and ground state.", "The gap in r²SCAN is typically 20 to 30% too narrow, by our tests."], "caution": "Some of these results are doubtful; see the notes after them.", "values": {"surface_energy_J_per_m2": null, "ionisation_energy_eV": null, "electron_affinity_eV": null}, "structure": {"cell": {"a": 8.857, "c": 22.641}, "sites": [["Ca", "3a", 0, 0, 0], ["Zr", "6c", 0, 0, 0.1485], ["Zr", "6c", 0, 0, 0.3613], ["P", "18f", 0.0109, 0.293, 0.7469], ["O", "18f", 0.0086, 0.1964, 0.8036], ["O", "18f", 0.0131, 0.8302, 0.917], ["O", "18f", 0.0406, 0.2132, 0.4096], ["O", "18f", 0.042, 0.2088, 0.6932]], "relaxed_in": "r²SCAN", "starting_structure": "a calculated one from the Materials Project", "slab": {"atoms": 105, "thickness_A": 13.7, "surface_cell": {"a": 8.86, "b": 12.71, "gamma": 90.0}}}, "ground_state": {"method": "r²SCAN", "program": "dft", "energy_above_hull_meV_per_atom": 0, "magnetic_order": "none"}, "notes_on_the_results": {"notes": ["More than 3.5 Å below the face, neighbouring atoms move 0.5 Å against each other as the slab relaxes, so it may no longer be a piece of this crystal. So its figures are unreliable, and none is given as a value."], "on_the_method": {"known_error": "None applies, since it gives no value."}}, "run_times": {"this_property": ["The learned potential PET-OMat, first guess at the structure, which DFT may not use (35 atoms): 11 s on 4 vCPUs (Intel Xeon).", "The learned potential PET-OMat, screening and relaxations of candidate slabs, 4 runs: from 3.9 min (at most 128 atoms, 1 face) to 18 min (at most 200 atoms, 6 faces) on 16 vCPUs (AMD EPYC), summing to 44 min.", "r²SCAN relaxation in a fixed cell, 5 runs (4 k-points, cell with vacuum): from 20 s (70 atoms, 7 steps) to 1.9 min (105 atoms, 15 steps) on 16 vCPUs (AMD EPYC), summing to 4.5 min.", "r²SCAN single point, 10 runs: from 11 s (70 atoms, 4 k-points, cell with vacuum) to 5.5 min (105 atoms, 42 k-points, cell with vacuum) on 16 vCPUs (AMD EPYC), summing to 12 min.", "r²SCAN single point, 3 runs (35 atoms, 36 k-points): 34 to 43 s each on 4 vCPUs (AMD EPYC), summing to 1.9 min.", "r²SCAN single point with band energies, 2 runs (105 atoms, 9 k-points, cell with vacuum): 49 s (bands at 8 k-points) and 2.2 min (bands at 17 k-points) on 16 vCPUs (AMD EPYC).", "r²SCAN single point with band energies (35 atoms, 16 k-points, bands at 1 k-point): 15 s on 4 vCPUs (AMD EPYC).", "HSE06 single point with band energies (35 atoms, 16 k-points, bands at 1 k-point): 30 s on 16 vCPUs (AMD EPYC).", "HSE06 single point, 2 runs (70 atoms, 4 k-points, cell with vacuum): 54 s to 1.7 min each on 16 vCPUs (AMD EPYC).", "Together these used 18 vCPU-hours.", "These runs were for 4 cuts of its faces together."]}}